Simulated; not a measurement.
{"formula": "Ca2In6Ga", "space_group": "Cmmm", "property": "relaxed structure and formation energy", "method": {"name": "r²SCAN", "program": "dft", "known_error": "On alloys and other crystals with few anions or none in our tests, it missed measured formation enthalpies by 0.05 eV per atom and volumes by 1.5% on average. Its competing phases and elements may have used any of our builds. Put on one zero, their energies agreed within 0.13 meV per atom in nine of ten, but about one magnetic run in fifty ended in another state."}, "notes": ["The hull is built from a list of measured and predicted phases of these elements, in the same method. Most of those were relaxed by a learned potential and then loosely by DFT, which in a few left the potential's cell as it was.", "The states at the Fermi level are averaged over about 0.1 eV.", "A label such as In1 counts that element's sites, in the structure's order.", "The formation energy is relative to fcc Ca, tetragonal In and α-Ga.", "Our list of phases has no other structure of this formula, so none was compared."], "values": {"formation_energy_eV_per_atom": -0.274, "energy_above_hull_meV_per_atom": 132, "cohesive_energy_eV_per_atom": 2.65, "band_gap_eV": 0.0, "states_at_fermi_level_per_eV_per_atom": 0.45, "unenhanced_sommerfeld_coefficient_mJ_per_K2_per_mol_of_atoms": 1.06, "density_g_per_cm3": 5.94, "volume_Å3_per_atom": 26.06, "magnetic_order": "none", "dimensions_of_bonding": 3, "is_polar": false, "nearest_neighbours_Å": {"In–In": 2.87, "In–Ga": 3.38, "Ca–In": 3.42}, "neighbours": {"Ca": "12 In (8 at 3.42 and 4 at 3.43 Å) and 2 Ca at 3.55 Å", "In1": "5 In (2 at 2.87, 1 at 2.97 and 2 at 3.55 Å), 2 Ga at 3.39 Å and 4 Ca at 3.42 Å", "In2": "5 In (3 at 2.87 to 2.98 and 2 at 3.55 Å), 2 Ga at 3.38 Å and 4 Ca (2 at 3.42 and 2 at 3.43 Å)", "Ga": "12 In (8 at 3.38 and 4 at 3.39 Å)"}, "shortest_distances_of_other_pairs_Å": {"Ga–Ga": 3.55}, "lowest_mixture_of_other_formulas": [{"formula": "CaIn2", "space_group": "P6_3/mmc", "share_of_atoms": 0.583, "formation_energy_eV_per_atom": -0.594, "structure_is_from": "the Materials Project"}, {"formula": "In", "share_of_atoms": 0.278}, {"formula": "CaGa4", "space_group": "I4/mmm", "share_of_atoms": 0.139, "formation_energy_eV_per_atom": -0.422, "structure_is_from": "the Materials Project"}], "energy_above_that_mixture_meV_per_atom": 132}, "structure": {"cell": {"a": 8.756, "b": 15.085, "c": 3.551}, "sites": [["Ca", "4i", 0, 0.3331, 0], ["In", "4h", 0.3302, 0, 0.5], ["In", "8q", 0.1647, 0.1646, 0.5], ["Ga", "2a", 0, 0, 0]], "relaxed_in": "r²SCAN", "before_relaxation": {"source": "a calculated one from the Alexandria database", "space_group": "Cmmm", "cell": {"a": 8.931, "b": 15.271, "c": 3.518}, "sites": [["Ca", "4i", 0, 0.3328, 0], ["In", "4h", 0.3309, 0, 0.5], ["In", "8q", 0.1644, 0.1646, 0.5], ["Ga", "2a", 0, 0, 0]]}}, "notes_on_the_results": {"notes": ["DFT reaches this structure both by itself and after a learned potential has taken the relaxation's first steps. No distortion of lower symmetry was looked for, except any that an order of spins or orbitals brings, so the crystal may be unstable against one.", "The crystal's structure is within 0.1 Å of space group P6/mmm.", "No moments survive from a start with parallel spins."]}, "run_times": {"relaxation_and_ground_state": ["The learned potential PET-MAD, first guess at the structure, which DFT may not use (9 atoms): 10 s on 4 vCPUs (Intel Xeon).", "r²SCAN single point, 4 runs (9 atoms): from 11 s (40 k-points, spin-polarised) to 33 s (144 k-points, spin-polarised, light settings) on 4 vCPUs, summing to 74 s.", "r²SCAN relaxation, 4 runs (9 atoms): from 5 s (168 k-points, 3 steps) to 14 s (420 k-points, 7 steps) on 16 vCPUs (AMD EPYC), summing to 39 s.", "r²SCAN relaxation, 2 runs (9 atoms, 72 k-points, 7 steps): 30 to 31 s each on 4 vCPUs (Intel Xeon).", "r²SCAN single point with band energies (9 atoms, 180 k-points, bands at 183 k-points): 15 s on 16 vCPUs (Intel Xeon).", "Together these used 24 vCPU-minutes."]}}